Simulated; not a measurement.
{"formula": "Zr12AuIn3", "space_group": "P4/mmm", "property": "Mössbauer parameters", "of": {"nucleus": "197Au"}, "method": {"name": "r²SCAN", "program": "dft", "known_error": "Those of linear gold(I) were 11 to 38% too small, and those of square-planar gold(III) up to 1.9 mm/s off, most of all where the measured one is near zero."}, "notes": ["Spin–orbit coupling is left out, which can move the gradients at and beside Au and In. In our tests it moved some heavy elements' by next to nothing, and Bi's in Bi₂Se₃ by over half.", "The line was fitted to shifts from −1.47 to +2.45 mm/s, so one outside that range may be further off."], "caution": "Some of these results are doubtful; see the notes after them.", "structure": {"cell": {"a": 4.438, "c": 17.796}, "sites": [["Zr", "1a", 0, 0, 0], ["Zr", "1b", 0, 0, 0.5], ["Zr", "2g", 0, 0, 0.2464], ["Zr", "4i", 0, 0.5, 0.1213], ["Zr", "4i", 0, 0.5, 0.3741], ["Au", "1c", 0.5, 0.5, 0], ["In", "1d", 0.5, 0.5, 0.5], ["In", "2h", 0.5, 0.5, 0.2466]], "relaxed_in": "r²SCAN", "starting_structure": "a calculated one from the Alexandria database"}, "values": {"sites": {"Au": {"isomer_shift_mm_per_s": null, "quadrupole_splitting_mm_per_s": -0.11}}}, "ground_state": {"method": "r²SCAN", "program": "dft", "energy_above_hull_meV_per_atom": 28, "magnetic_order": "none"}, "notes_on_the_results": {"notes": ["The parameters are for atoms at rest. Velocities are for the γ ray of 77.3 keV. The splitting has the sign of eQVzz, for the ground level's tabulated quadrupole moment Q of +547 mb (Stone, IAEA, INDC(NDS)-0833, 2021).", "At Au the isomer shift comes out as +4.17 mm/s.", "At Au, a coarser mesh of k-points changes the quadrupole splitting by 0.03 mm/s.", "So its gradient, in 10²¹ V/m², isn't given as a value: Vzz = −1.04 along c and η = 0.", "By Löwdin's projections in the DFT code, Au's d orbitals hold 9.50 electrons, and dxy + dx²−y² − (dxz + dyz)/2 − dz² is −0.01, with z along the axis of Vzz. These counts move charge from anions to cations, so they compare only between sites with like neighbours, and to about 0.03 electron. A positive imbalance makes Vzz more positive, but uneven p orbitals, which aren't counted, often outweigh it.", "The isomer shift is against a source in Pt, from the density at the nucleus by a straight line that is fitted to the measured shifts of 12 sites. It misses those by nearly a fifth of their range, so the shift isn't given as a value."]}, "run_times": {"this_property": ["r²SCAN single point with electric field gradients (16 atoms, 588 k-points): 82 s on 4 vCPUs (Intel Xeon).", "r²SCAN single point with electric field gradients on a coarser k-mesh as a check (16 atoms, 256 k-points): 46 s on 4 vCPUs (Intel Xeon).", "r²SCAN single point (16 atoms, 676 k-points): 26 s on 16 vCPUs (AMD EPYC).", "Together these used 15 vCPU-minutes."]}}